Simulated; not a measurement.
{"series": "Ions by the loss of X from InBrX2, in the gas", "what_changes": "the ligand X", "about": "These values are gathered from the members' own records, and the series may have further members that aren't given here. A pair of members is compared in the methods that have both. The methods disagree on it if two put it in opposite orders, each by more than any stated margin, and it's otherwise too close to tell if one is within that margin. Signs are counted likewise. A percentage is null where the mean size is within the margin. Agreement between methods doesn't show that they're right.", "quantities": [{"quantity": "the threshold at 0 K of dissociative attachment, with the electron on what is lost, in eV", "methods_and_checks": ["A threshold is the least energy that an electron has to bring for the parts at rest, with no barrier or resonance calculated, and a negative one means that the step gives out energy. Single points in PySCF, in a triple-zeta basis with diffuse functions (quadruple zeta for CCSD(T)), on ωB97X-D3(BJ) structures, with a shared spin–orbit shift and, unless the value is vertical, zero-point energy. A member may never have been made. Each ion has the lowest form that any start reached. Other isomers weren't searched for, and may lie lower. Thresholds of attachment aren't checked against measurements."], "members": [{"member": "e⁻ + InH2Br → InHBr + H⁻ (X = H)", "ωB97M-V": 2.18, "PBE0-D3(BJ)": 2.18, "r²SCAN-D4": 2.09, "B2GP-PLYP-D3(BJ)": 2.28, "CCSD(T)": 2.19}, {"member": "e⁻ + InMe2Br → InMeBr + CH3⁻ (X = Me)", "ωB97M-V": 2.63, "PBE0-D3(BJ)": 2.61, "r²SCAN-D4": 2.48, "B2GP-PLYP-D3(BJ)": 2.61, "CCSD(T)": 2.6}, {"member": "e⁻ + InF2Br → InFBr + F⁻ (X = F)", "ωB97M-V": 1.09, "PBE0-D3(BJ)": 1.02, "r²SCAN-D4": 1.06, "B2GP-PLYP-D3(BJ)": 1.0, "CCSD(T)": 1.14}, {"member": "e⁻ + InCl2Br → InClBr + Cl⁻ (X = Cl)", "ωB97M-V": 0.09, "PBE0-D3(BJ)": 0.05, "r²SCAN-D4": 0.01, "B2GP-PLYP-D3(BJ)": 0.06, "CCSD(T)": 0.14}], "agreement": {"margin": 0.05, "all methods": {"on_each_member's_sign": {"agree": 3, "disagree": 0, "too_close_to_tell": 1}, "on_each_pair's_order": {"agree": 6, "disagree": 0}}, "PBE0-D3(BJ) against ωB97M-V": {"on_each_member's_sign": {"agree": 3, "disagree": 0, "too_close_to_tell": 1}, "on_each_pair's_order": {"agree": 6, "disagree": 0}, "mean_difference": -0.0325, "mean_absolute_difference_as_percent_of_the_mean_size": 2.2, "mean_absolute_difference_in_changes_between_members_as_percent_of_their_mean_size": 2.6}, "r²SCAN-D4 against ωB97M-V": {"on_each_member's_sign": {"agree": 3, "disagree": 0, "too_close_to_tell": 1}, "on_each_pair's_order": {"agree": 6, "disagree": 0}, "mean_difference": -0.0875, "mean_absolute_difference_as_percent_of_the_mean_size": 5.8, "mean_absolute_difference_in_changes_between_members_as_percent_of_their_mean_size": 4.2}, "B2GP-PLYP-D3(BJ) against ωB97M-V": {"on_each_member's_sign": {"agree": 4, "disagree": 0}, "on_each_pair's_order": {"agree": 6, "disagree": 0}, "mean_difference": -0.01, "mean_absolute_difference_as_percent_of_the_mean_size": 4.0, "mean_absolute_difference_in_changes_between_members_as_percent_of_their_mean_size": 6.7}, "CCSD(T) against ωB97M-V": {"on_each_member's_sign": {"agree": 4, "disagree": 0}, "on_each_pair's_order": {"agree": 6, "disagree": 0}, "mean_difference": 0.02, "mean_absolute_difference_as_percent_of_the_mean_size": 2.3, "mean_absolute_difference_in_changes_between_members_as_percent_of_their_mean_size": 3.2}}}, {"quantity": "the threshold at 0 K of dissociative ionisation, in eV", "methods_and_checks": ["A threshold is the least energy that an electron has to bring for the parts at rest, with no barrier or resonance calculated, and a negative one means that the step gives out energy. Single points in PySCF, in a triple-zeta basis with diffuse functions (quadruple zeta for CCSD(T)), on ωB97X-D3(BJ) structures, with a shared spin–orbit shift and, unless the value is vertical, zero-point energy. A member may never have been made. Each ion has the lowest form that any start reached. Other isomers weren't searched for, and may lie lower. The check that follows covers only the members that are marked as within it. On 16 measured thresholds of dissociative ionisation (of halomethanes, three hydrides and three carbonyls), ωB97M-V is off by a mean of 0.25 eV (2.1%), which passes the limit of 3% that was set beforehand, as do its trends."], "members": [{"member": "e⁻ + InH2Br → InHBr⁺ + H + 2 e⁻ (X = H)", "ωB97M-V": 10.17, "PBE0-D3(BJ)": 10.04, "r²SCAN-D4": 10.14, "B2GP-PLYP-D3(BJ)": 10.03, "CCSD(T)": 10.17}, {"member": "e⁻ + InMe2Br → InMeBr⁺ + CH3 + 2 e⁻ (X = Me)", "ωB97M-V": 9.5, "PBE0-D3(BJ)": 9.37, "r²SCAN-D4": 9.28, "B2GP-PLYP-D3(BJ)": 9.37, "CCSD(T)": 9.5}, {"member": "e⁻ + InF2Br → InFBr⁺ + F + 2 e⁻ (X = F)", "ωB97M-V": 12.73, "PBE0-D3(BJ)": 12.59, "r²SCAN-D4": 12.78, "B2GP-PLYP-D3(BJ)": 12.69, "CCSD(T)": 12.81}, {"member": "e⁻ + InCl2Br → InClBr⁺ + Cl + 2 e⁻ (X = Cl)", "ωB97M-V": 11.61, "PBE0-D3(BJ)": 11.56, "r²SCAN-D4": 11.66, "B2GP-PLYP-D3(BJ)": 11.54, "CCSD(T)": 11.62}], "agreement": {"margin": 0.05, "all methods": {"on_each_member's_sign": {"agree": 4, "disagree": 0}, "on_each_pair's_order": {"agree": 6, "disagree": 0}}, "PBE0-D3(BJ) against ωB97M-V": {"on_each_member's_sign": {"agree": 4, "disagree": 0}, "on_each_pair's_order": {"agree": 6, "disagree": 0}, "mean_difference": -0.113, "mean_absolute_difference_as_percent_of_the_mean_size": 1.0, "mean_absolute_difference_in_changes_between_members_as_percent_of_their_mean_size": 2.4}, "r²SCAN-D4 against ωB97M-V": {"on_each_member's_sign": {"agree": 4, "disagree": 0}, "on_each_pair's_order": {"agree": 6, "disagree": 0}, "mean_difference": -0.0375, "mean_absolute_difference_as_percent_of_the_mean_size": 0.8, "mean_absolute_difference_in_changes_between_members_as_percent_of_their_mean_size": 8.0}, "B2GP-PLYP-D3(BJ) against ωB97M-V": {"on_each_member's_sign": {"agree": 4, "disagree": 0}, "on_each_pair's_order": {"agree": 6, "disagree": 0}, "mean_difference": -0.095, "mean_absolute_difference_as_percent_of_the_mean_size": 0.9, "mean_absolute_difference_in_changes_between_members_as_percent_of_their_mean_size": 3.2}, "CCSD(T) against ωB97M-V": {"on_each_member's_sign": {"agree": 4, "disagree": 0}, "on_each_pair's_order": {"agree": 6, "disagree": 0}, "mean_difference": 0.0225, "mean_absolute_difference_as_percent_of_the_mean_size": 0.2, "mean_absolute_difference_in_changes_between_members_as_percent_of_their_mean_size": 2.2}}}, {"quantity": "the threshold at 0 K of dissociative attachment, with the electron on what remains, in eV", "methods_and_checks": ["A threshold is the least energy that an electron has to bring for the parts at rest, with no barrier or resonance calculated, and a negative one means that the step gives out energy. Single points in PySCF, in a triple-zeta basis with diffuse functions (quadruple zeta for CCSD(T)), on ωB97X-D3(BJ) structures, with a shared spin–orbit shift and, unless the value is vertical, zero-point energy. A member may never have been made. Each ion has the lowest form that any start reached. Other isomers weren't searched for, and may lie lower. Thresholds of attachment aren't checked against measurements."], "members": [{"member": "e⁻ + InH2Br → InHBr⁻ + H (X = H)", "ωB97M-V": 0.69, "PBE0-D3(BJ)": 0.6, "r²SCAN-D4": 0.64, "B2GP-PLYP-D3(BJ)": 0.57, "CCSD(T)": 0.62}, {"member": "e⁻ + InMe2Br → InMeBr⁻ + CH3 (X = Me)", "ωB97M-V": 0.51, "PBE0-D3(BJ)": 0.48, "r²SCAN-D4": 0.32, "B2GP-PLYP-D3(BJ)": 0.41, "CCSD(T)": 0.43}, {"member": "e⁻ + InF2Br → InFBr⁻ + F (X = F)", "ωB97M-V": 1.18, "PBE0-D3(BJ)": 1.09, "r²SCAN-D4": 1.22, "B2GP-PLYP-D3(BJ)": 1.07, "CCSD(T)": 1.18}, {"member": "e⁻ + InCl2Br → InClBr⁻ + Cl (X = Cl)", "ωB97M-V": 0.37, "PBE0-D3(BJ)": 0.36, "r²SCAN-D4": 0.39, "B2GP-PLYP-D3(BJ)": 0.24, "CCSD(T)": 0.3}], "agreement": {"margin": 0.05, "all methods": {"on_each_member's_sign": {"agree": 4, "disagree": 0}, "on_each_pair's_order": {"agree": 5, "disagree": 1}}, "PBE0-D3(BJ) against ωB97M-V": {"on_each_member's_sign": {"agree": 4, "disagree": 0}, "on_each_pair's_order": {"agree": 6, "disagree": 0}, "mean_difference": -0.055, "mean_absolute_difference_as_percent_of_the_mean_size": 8.0, "mean_absolute_difference_in_changes_between_members_as_percent_of_their_mean_size": 11.5}, "r²SCAN-D4 against ωB97M-V": {"on_each_member's_sign": {"agree": 4, "disagree": 0}, "on_each_pair's_order": {"agree": 5, "disagree": 1}, "mean_difference": -0.045, "mean_absolute_difference_as_percent_of_the_mean_size": 10.9, "mean_absolute_difference_in_changes_between_members_as_percent_of_their_mean_size": 29.1}, "B2GP-PLYP-D3(BJ) against ωB97M-V": {"on_each_member's_sign": {"agree": 4, "disagree": 0}, "on_each_pair's_order": {"agree": 6, "disagree": 0}, "mean_difference": -0.115, "mean_absolute_difference_as_percent_of_the_mean_size": 16.7, "mean_absolute_difference_in_changes_between_members_as_percent_of_their_mean_size": 3.8}, "CCSD(T) against ωB97M-V": {"on_each_member's_sign": {"agree": 4, "disagree": 0}, "on_each_pair's_order": {"agree": 6, "disagree": 0}, "mean_difference": -0.055, "mean_absolute_difference_as_percent_of_the_mean_size": 8.0, "mean_absolute_difference_in_changes_between_members_as_percent_of_their_mean_size": 9.2}}}]}